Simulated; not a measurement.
{"property": "capture of carriers at a defect's level", "host": "Hf₀.₅Zr₀.₅O₂ in hafnia's polar orthorhombic form, with Hf and Zr in alternate (001) planes", "formula": "HfZrO4", "space_group": "Pc", "defect": "W on a site of Hf next to a vacancy of Zr", "symbol": "W_Hf–v_Zr", "level": "(+1/0)", "series": ["Capture at the levels of W_Hf–v_Zr in Hf₀.₅Zr₀.₅O₂ in hafnia's polar orthorhombic form, with Hf and Zr in alternate (001) planes", "Capture at the (+1/0) level of W_Hf in Hf₀.₅Zr₀.₅O₂ in hafnia's polar orthorhombic form, with Hf and Zr in alternate (001) planes, alone and with a neighbouring defect", "Capture at the (+1/0) level of v_Zr in Hf₀.₅Zr₀.₅O₂ in hafnia's polar orthorhombic form, with Hf and Zr in alternate (001) planes, alone and with a neighbouring defect"], "method": "Every value is calculated by DFT, and not measured, in our plane-wave PAW DFT code. Each is under its method's name: the screened hybrid HSE06; DD-r²SCAN, which is r²SCAN with a share of 1/ε∞ = 0.205 of unscreened exact exchange; the middle-range hybrid HISS; or plain r²SCAN, whose gap is too narrow. The cell has 144 sites, on r²SCAN's lattice, with one mean-value k-point and smooth cutoffs centred on 510 eV (HSE06 and HISS) and 540 eV (DD-r²SCAN and r²SCAN). Each charge's start came from a search of many sites, shapes and spins in r²SCAN and HSE06, on an earlier build. HSE06 relaxed those starts. To find two states that a downhill path joins, one charge's structure is then given the other charge and relaxed. Each method relaxed both states at those spins, and followed each along the line through the minima, with closed shells kept unpolarised. Lower electronic states were searched for at both minima's structures, and not at the other points. The points take a looser SCF tolerance than the default, which moved a test's energy by under 0.2 meV. Where the carrier leaves its orbital on the defect, the difference of the two curves is extended as a straight line. Levels have Kumagai and Oba's correction (Phys. Rev. B 89, 195205), and count from that method's own band edges. The ions beyond the cell are added, as a second vibration that a point charge displaces, to the relaxation energies, Huang–Rhys factors, light, barriers and cross-sections. Cross-sections follow Alkauskas, Yan and Van de Walle (Phys. Rev. B 90, 075202), on each method's anharmonic curves. All take HSE06's electron–phonon coupling with the bands within 26 meV of the edge, uncorrected for the cell's charge, and a point charge's Sommerfeld factor at HSE06's harmonic mean mass. That analysis is by our own code. There is no spin–orbit coupling, dispersion term, vibrational entropy or narrowing of the gap by vibrations.", "lab_check": {"result": "This kind missed most of the marks that were set before it was compared with measurements. Only its levels passed. The figures are HSE06's, mostly for Si, Ge and GaN, and no gate oxide or silicon nitride was checked.", "levels": "Passed in HSE06 and DD-r²SCAN, and missed in the other two. 55 of 57 were found, and missed by 0.13 eV on average (10% of the gap), and by up to 0.67. DD-r²SCAN's missed by 0.13, HISS's by 0.18 and r²SCAN's by 0.28. Differences within a host missed by 0.14 eV, which is 90% of their mean size, though those over 0.2 eV had the right sign in 93% of pairs. The only three in oxides (Ga₂O₃ and ZnO) were all about 0.4 eV too shallow (34 to 71% of their depth). HSE06's gaps of GaN and AlN are 8% too narrow, and the other hybrids' 5 to 16% too wide. Oxides' gaps may be further off.", "relaxation_energies": "Missed. 20 were too large by 0.17 eV on average (53% of the measured mean), as an offset and not a factor, and the other hybrids' were larger still. In GaN about 0.07 eV of that comes from how the measured ones are defined. Changes within a host were good to 28%, and those over 0.1 eV had the right sign in 96% of pairs. Ten phonon energies were 37% too low, largely as they leave out the ions beyond the cell.", "light": "Missed. All 16 energies were too low, by 0.45 eV on average (17%; DD-r²SCAN's missed by 12% and HISS's by 11%) and by up to 1.3 in ZnO, though changes over 0.2 eV within a host all had the right sign. Ten widths in GaN were within 11% on average, but their order was unreliable.", "cross_sections": "Missed badly. 30 of 44 got a value. The 16 that release under three times their relaxation energy were off by a median factor of 10, and by up to 10⁵. The other 14 were off by a median factor of about 6,000, and by up to 10¹⁰ or more, nearly all too low, as were all 7 at attractive centres.", "barriers": "Missed. The cross-sections' own had a value for only 11, which missed by 0.02 eV on average, or as much as their size. Of the 16 classical barriers on the curves, 8 were under 0.1 eV, and the rest were 0.12 to 2.3 eV. So a high barrier or a small cross-section here doesn't show that the real capture is slow."}, "known_error": "A random sample, of 69 levels of 25 defects, was repeated in HSE06 in a cell about twice as large, at one k-point. In gaps over 2 eV the levels moved by 0.3% of the gap on average, the relaxation energies by 1.5% of their mean and the barriers by 5% of theirs. In narrower gaps those were 1.3%, 7% and 27%, the last mostly in a few cases. Cross-sections typically moved under twofold, but at worst by over 10⁵ (in Ge). By the later, fuller set of those repeats, about one in nine distances between the minima, and one in seven Huang–Rhys factors, moved by 10% or more. Searching 26 crossings in all coordinates changed their barriers by about 20% of their mean, and lowered 5 by over 0.1 eV. In a small cell, VASP's HSE06 repeated 172 sums of the two relaxation energies to 0.3% of their mean in the wider gaps, and to 0.5% in the narrower. In one more it ended in another electronic state, and was 55% higher. A barrier that rests on an extended curve is rough. Searching 61 defects again, with three times the random moves, found a lower state at 7 of their 183 stable charges (4%).", "definitions": "Q is the mass-weighted distance along the straight line from the higher charge's minimum (x = 0) to the lower's (x = 1). A charge's relaxation energy is its energy at the other's structure above its own minimum. Its phonon energy is from the cell's curvature along Q about that minimum, and its Huang–Rhys factor counts the phonons in its relaxation. A barrier on the curves is the least classical energy at which the two states meet, with the carrier at its band's edge. Tunnelling or a crossing off the line can make a real activation energy far lower, and a repulsive centre's field adds to it. Marcus's is (released − λ)²/4λ, for the mean relaxation energy λ, where the two are within twofold. A capture is inverted if it releases more than the final charge's relaxation energy. Light's energies are vertical ones, between the level and that band's edge. They're given where they lie in the gap and both charges keep the carrier on the defect, and don't show that it glows. A width is at half height, for a Gaussian. It takes one vibration along the line for all those in the cell, and so is narrower than they would give wherever soft and stiff ones both take part. A cross-section is for direct capture by many phonons alone, into one final structure, and is the coefficient over √(3kT/m), with the density-of-states mass. It leaves out capture through excited or hydrogen-like states, other vibrations, Auger capture and light, so a real one can be far larger. The carrier is taken to be in its band, though many oxides trap holes by themselves. A host's atom between the sites, with an empty site beside it, has sometimes just swung aside by about 1 Å, with its bonds whole. A small v is a vacancy.", "notes_with_values_in_HSE06_unless_they_name_another_method": ["In this host HSE06 traps a hole with no defect, about 0.35 eV from its band's edge. So a defect binds one only by as much as its level is deeper than that."], "band_gap_eV": {"HSE06": 5.62, "DD-r²SCAN": 6.33, "HISS": 6.49, "r²SCAN": 4.47}, "level_above_valence_band_eV": {"HSE06": 1.56, "DD-r²SCAN": 1.89, "HISS": 2.07, "r²SCAN": 0.78}, "distance_between_the_minima_u½Å": {"HSE06": 2.81, "DD-r²SCAN": 2.82, "HISS": 2.78, "r²SCAN": 2.71}, "longest_move_of_an_atom_Å": {"HSE06": 0.26, "DD-r²SCAN": 0.26, "HISS": 0.25, "r²SCAN": 0.26}, "part_of_each_relaxation_energy_from_ions_beyond_the_cell_eV": 0.29, "states": [{"charge": 1, "net_spin_μB": 1, "structure_in_HSE06": "One W lies on a 7-fold site of Hf, with 7 O at 1.74 to 2.24 Å. A 7-fold site of Zr is empty, 1.60 Å from the O and 3.76 Å from the W. A 3-fold site of O is empty, 1.05 Å from the O and 3.50 Å from the W. The two empty sites are 2.03 Å apart. Those two atoms are 3.58 Å apart.", "relaxation_is_a_rough_one_from_an_extended_curve_in": "r²SCAN", "relaxation_energy_eV": {"HSE06": 1.5, "DD-r²SCAN": 1.55, "HISS": 1.66, "r²SCAN": 1.11}, "phonon_energy_meV": {"HSE06": 37, "DD-r²SCAN": 37, "HISS": 39, "r²SCAN": 35}, "Huang_Rhys_factor": {"HSE06": 37.0, "DD-r²SCAN": 37.0, "HISS": 39.0, "r²SCAN": 27.0}}, {"charge": 0, "net_spin_μB": 0, "structure_in_HSE06": "One W lies on a 7-fold site of Hf, with 7 O at 1.74 to 2.23 Å. A 7-fold site of Zr is empty, 3.76 Å from the W. Of the host's other atoms, these have drawn together: O–O from 2.73 to 1.45 Å. Of the host's other atoms, these have drawn apart: Zr–O from 2.16 to 3.22 Å.", "relaxation_energy_eV": {"HSE06": 1.59, "DD-r²SCAN": 1.63, "HISS": 1.7, "r²SCAN": 1.43}, "phonon_energy_meV": {"HSE06": 39, "DD-r²SCAN": 39, "HISS": 41, "r²SCAN": 38}, "Huang_Rhys_factor": {"HSE06": 37.0, "DD-r²SCAN": 38.0, "HISS": 38.0, "r²SCAN": 34.0}}], "electron_capture": {"reaction": "W_Hf–v_Zr(+1) + e⁻ → W_Hf–v_Zr(0)", "centre": "attractive", "energy_released_eV": {"HSE06": 4.06, "DD-r²SCAN": 4.44, "HISS": 4.42, "r²SCAN": 3.69}, "Marcus's_barrier_eV": {"HSE06": 1.02, "DD-r²SCAN": 1.28, "HISS": 1.12, "r²SCAN": 1.15}, "emitted_light_eV": {"HSE06": 2.46, "DD-r²SCAN": 2.81, "HISS": 2.72, "r²SCAN": 2.26}, "its_width_at_0_K_eV": {"HSE06": 0.61, "DD-r²SCAN": 0.62, "HISS": 0.64, "r²SCAN": 0.58}, "absorbed_light_that_frees_the_carrier_eV": {"HSE06": 5.56, "DD-r²SCAN": 5.98, "HISS": 6.08}, "doubts_on_the_cross_section": "An attractive centre often captures much faster through its hydrogen-like states.", "direct_multiphonon_cross_section_at_300_K_cm²": {"HSE06": "under 1e-24", "DD-r²SCAN": "under 1e-24", "HISS": "under 1e-24", "r²SCAN": 2.9e-24}, "in_HSE06": {"coupling_eV_per_u½Å": 0.016, "coupling_taken_at": "W_Hf–v_Zr(0)", "Sommerfeld_factor_at_300_K": 9.2}}, "hole_capture": {"reaction": "W_Hf–v_Zr(0) + h⁺ → W_Hf–v_Zr(+1)", "centre": "neutral", "energy_released_eV": {"HSE06": 1.56, "DD-r²SCAN": 1.89, "HISS": 2.07, "r²SCAN": 0.78}, "barrier_rests_on_an_extended_curve_in": "HSE06, DD-r²SCAN, HISS and r²SCAN", "barrier_on_the_curves_eV": {"HSE06": 0.0, "DD-r²SCAN": 0.02, "HISS": 0.03, "r²SCAN": 0.03}, "Marcus's_barrier_eV": {"HSE06": 0.0, "DD-r²SCAN": 0.01, "HISS": 0.02, "r²SCAN": 0.05}, "emitted_light_eV": {"HSE06": 0.06, "DD-r²SCAN": 0.35, "HISS": 0.42}, "absorbed_light_that_frees_the_carrier_eV": {"HSE06": 3.15, "DD-r²SCAN": 3.52, "HISS": 3.77, "r²SCAN": 2.21}, "doubts_on_the_cross_section": "A value over 1.7e-14 cm² passes what s-wave scattering allows at 300 K, so it only shows that the capture is very fast.", "direct_multiphonon_cross_section_at_300_K_cm²": {"HSE06": 1.9e-14, "DD-r²SCAN": 1e-14, "HISS": 7.8e-15, "r²SCAN": 6.4e-15}, "its_range_among_the_hybrids_in_decades": 0.4, "in_HSE06": {"coupling_eV_per_u½Å": 0.028, "coupling_taken_at": "W_Hf–v_Zr(+1)", "Sommerfeld_factor_at_300_K": 1.0, "coefficient_at_300_K_cm³_per_s": 1.4e-07, "cross_section_cm²": {"150 K": 2.9e-14, "450 K": 1.3e-14}, "its_activation_energy_near_300_K_eV": -0.02}}, "agreement_between_methods": {"the_level_lies": {"in the gap's lower half": "HSE06, DD-r²SCAN, HISS and r²SCAN"}, "the_lower_barrier_on_the_curves_is": {"the hole's": "HSE06, DD-r²SCAN, HISS and r²SCAN"}, "the_electron's_capture_is": {"inverted": "HSE06, DD-r²SCAN, HISS and r²SCAN"}, "the_hole's_capture_is": {"inverted": "HSE06, DD-r²SCAN and HISS", "not inverted": "r²SCAN"}, "range_of_λ_among_the_hybrids_as_percent_of_its_mean": 8}, "atoms_in_HSE06": {"orbital_that_takes_the_carrier": "By Löwdin's projections at x = 0.5 and one k-point, which can make like atoms differ, it has 57% on O1 (mostly p) and 27% on O2 (mostly p), and 1% on the half of the atoms that is furthest from the defect.", "bonds_and_near_distances_that_change_most_Å_from_+1_to_0": ["O2–Hf1 3.026 → 2.757", "Hf1–O1 2.362 → 2.102", "O12–O2 3.239 → 3.490", "O2–O11 4.179 → 4.414", "O3–O2 2.990 → 3.192", "Hf2–O2 2.394 → 2.221", "Zr2–O2 2.292 → 2.135", "O2–O1 1.306 → 1.450", "Zr3–O13 3.135 → 3.001"], "shortest_distances_between_a_vacancy's_neighbours_Å": ["O–O 2.67 → 2.79 (2.53 in the perfect crystal)", "O–O 2.73 → 2.74 (2.56 in the perfect crystal)", "O–O 2.79 → 2.79 (2.56 in the perfect crystal)", "O–O 2.85 → 2.86 (2.66 in the perfect crystal)", "O–O 2.86 → 2.86 (2.54 in the perfect crystal)"], "columns": "atom | place at x = 0, in Å from the defect's middle | move to x = 1, in Å | moments at x = 0 and 1, in μB | Bader charges likewise", "nearest_atoms": ["O1 | -0.42 0.03 -1.00 | 0.10 -0.01 -0.17 | 0.57 0.00 | -0.30 -0.65", "W1 | 0.09 -1.25 2.30 | 0.00 0.00 0.00 | 0.00 0.00 | 3.21 3.20", "O2 | -1.68 0.37 -1.01 | -0.07 -0.14 -0.21 | 0.34 0.00 | -0.51 -0.79", "O3 | -0.83 0.17 1.85 | 0.00 0.00 -0.01 | 0.00 0.00 | -1.04 -1.03", "O4 | -1.16 -2.20 3.47 | 0.00 0.00 0.00 | 0.00 0.00 | -1.30 -1.30", "O5 | 0.55 -0.31 3.98 | 0.00 0.00 0.00 | 0.00 0.00 | -1.28 -1.28", "O7 | 1.73 -0.29 1.65 | 0.00 0.00 0.00 | 0.00 0.00 | -1.30 -1.30", "O8 | 1.34 -2.57 3.48 | 0.00 0.00 0.00 | 0.00 0.00 | -1.36 -1.36", "O10 | -1.49 -2.22 1.05 | 0.01 0.00 0.00 | 0.00 0.00 | -1.34 -1.34", "Hf1 | -0.01 -1.25 -2.94 | -0.05 0.05 0.08 | 0.01 0.00 | 2.76 2.77", "Zr1 | 2.51 -1.23 -0.16 | -0.04 0.00 -0.01 | 0.00 0.00 | 2.71 2.71", "O12 | -1.56 2.83 1.10 | 0.00 0.00 0.00 | 0.00 0.00 | -1.33 -1.33", "O13 | -0.87 0.45 -3.62 | -0.04 -0.03 -0.12 | 0.00 0.00 | -1.36 -1.36", "Zr2 | -2.97 -1.34 -0.21 | 0.07 0.05 -0.05 | 0.02 0.00 | 2.72 2.74", "Hf2 | -2.53 1.57 -2.90 | 0.04 -0.04 0.05 | 0.00 0.00 | 2.77 2.79", "Zr3 | -2.88 -1.22 -5.36 | 0.01 0.01 0.01 | 0.00 0.00 | 2.75 2.74"]}, "curves_in_HSE06": {"columns": "x | Q in u½Å | the cell's energy in eV above its own minimum, of W_Hf–v_Zr(+1) | of W_Hf–v_Zr(0). Brackets mark a point that the curve leaves out, as one charge's electrons are changing their state there or before it, and a dash one that wasn't obtained.", "points": ["-1.46 | -4.11 | 2.572 | (6.287)", "-1.06 | -2.97 | 1.389 | 4.756", "-0.69 | -1.93 | 0.596 | 3.419", "-0.33 | -0.93 | 0.140 | 2.235", "0.00 | 0.00 | 0.000 | 1.308", "0.25 | 0.70 | 0.080 | 0.753", "0.50 | 1.40 | 0.318 | 0.342", "0.75 | 2.11 | 0.707 | 0.088", "1.00 | 2.81 | 1.216 | 0.000", "1.32 | 3.70 | (1.693) | 0.149", "1.63 | 4.59 | – | 0.612", "1.95 | 5.47 | – | 1.412", "2.27 | 6.38 | – | 2.609"]}, "repeats": {"HSE06_in_96_sites_at_one_k_point": {"level_above_valence_band_eV": 1.57, "distance_u½Å": 2.87, "relaxation_energies_eV": [1.5, 1.59], "barriers_eV": {"electron": 1.26, "hole": 0.0}, "sum_of_that_cell's_own_two_relaxation_energies_at_those_structures_eV": {"HSE06 in our DFT code": 2.429, "HSE06 in VASP 6.6.1, at 600 eV": 2.428}}}, "host_crystal": {"primitive_cell_Å": ["0.0000 5.0511 0.0000", "-0.0077 0.0000 5.0781", "5.2654 0.0000 -0.0080"], "supercell_matrix": [[-2, 1, -1], [1, -2, -1], [-1, -2, 1]], "nearest_image_Å": 12.5, "means_over_directions_in_r²SCAN": {"optical_permittivity": 4.88, "static_permittivity": 23.6, "mean_longitudinal_optical_phonon_meV": 83}, "masses_of_one_band_and_valley_in_HSE06": {"electron": {"density_of_states": 1.8, "harmonic_mean": 1.8}, "hole": {"density_of_states": 2.5, "harmonic_mean": 1.7}}}, "run_times": ["HSE06 relaxation and search for lower electronic states in our DFT code, 3 runs (143 atoms): 29 to 42 s each on one H100.", "HSE06 in our DFT code: both charges' relaxations, the points of both curves, and the searches for lower electronic states, 2 runs (95 to 143 atoms): 140 to 223 s each on one H100.", "HSE06 relaxation of the perfect supercell, and band edges in the primitive cell, in our DFT code, 2 runs (96 to 144 atoms): 12 to 24 s each on one H200.", "HSE06 electron–phonon couplings with the band edges in our DFT code (143 atoms): 163 s on one H100.", "DD-r²SCAN in our DFT code: both charges' relaxations, the points of both curves, and the searches for lower electronic states (143 atoms): 294 s on one H100.", "DD-r²SCAN relaxation of the perfect supercell, and band edges in the primitive cell, in our DFT code (144 atoms): 24 s on one H200.", "HISS in our DFT code: both charges' relaxations, the points of both curves, and the searches for lower electronic states (143 atoms): 448 s on one H100.", "HISS relaxation of the perfect supercell, and band edges in the primitive cell, in our DFT code (144 atoms): 34 s on one H200.", "r²SCAN in our DFT code: both charges' relaxations, the points of both curves, and the searches for lower electronic states (143 atoms): 900 s on 32 vCPUs (Intel Xeon 6975P-C).", "r²SCAN relaxation of the perfect supercell, and band edges in the primitive cell, in our DFT code (144 atoms): 17 s on 32 vCPUs (AMD EPYC)."]}